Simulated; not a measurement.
{"formula": "C28H18N4O4S4", "space_group": "P-1", "property": "orbital make-up of the electronic states", "method": {"name": "r²SCAN+rVV10, with Löwdin's projections of the states", "program": "our DFT code", "known_error": "In our tests on 61 crystals, our DFT code and VASP agreed within 0.05 eV on a centre and 1 point on a share nine times in ten, but another choice of orbitals often changes a share by 10 to 60% of itself, and typically moves a centre by 0.1 eV, or by 0.3 for an early metal's d and 0.7 for a metal's p."}, "notes": ["Our DFT code projects the states on free atoms' orbitals, made orthogonal by Löwdin's method, and our own script averages over energy, so counts and shares are approximate.", "A shell's centre is the mean energy of the middle 80% of its filled states, over all its element's atoms, and its marks are the means around their 10% and 90% points. Its count includes its share of the bonds, so a formally empty shell has one too.", "Energies are from the valence-band top, and states are counted down to −12 eV. A shell may have gaps between its marks, so its centre is a mean and needn't be a level. Weight in a distant band can pull a mark far out, and the centre too.", "The shares of the highest filled and the lowest empty state are means over any states that are degenerate with them. Those within 0.3 eV can differ, since a flatter band nearby can outweigh that state.", "The rest of the states lies in shells that aren't named, such as most elements' outer s, or in no orbital, as between the atoms."], "caution": "Some of these results are doubtful; see the notes after them.", "structure": {"cell": {"a": 5.255, "b": 8.506, "c": 14.138, "alpha": 80.17, "beta": 86.37, "gamma": 84.47}, "sites": [["C", "2i", 0.0192, 0.0069, 0.0504], ["C", "2i", 0.0691, 0.9062, 0.4123], ["C", "2i", 0.084, 0.0358, 0.2423], ["C", "2i", 0.096, 0.4769, 0.6572], ["C", "2i", 0.1133, 0.047, 0.7804], ["C", "2i", 0.1018, 0.0565, 0.3467], ["C", "2i", 0.1445, 0.0612, 0.8749], ["C", "2i", 0.2195, 0.0869, 0.0753], ["C", "2i", 0.2516, 0.102, 0.1699], ["C", "2i", 0.2547, 0.5334, 0.7941], ["C", "2i", 0.3375, 0.119, 0.3669], ["C", "2i", 0.3716, 0.4284, 0.629], ["C", "2i", 0.4473, 0.4189, 0.7883], ["C", "2i", 0.4705, 0.4964, 0.9545], ["H", "2i", -0.003, 0.3727, 0.6904], ["H", "2i", -0.0036, 0.5403, 0.5948], ["H", "2i", 0.0575, 0.8573, 0.6356], ["H", "2i", 0.2458, 0.1, 0.7248], ["H", "2i", 0.3009, 0.126, 0.8896], ["H", "2i", 0.3537, 0.1414, 0.0209], ["H", "2i", 0.3817, 0.3469, 0.577], ["H", "2i", 0.4071, 0.167, 0.1859], ["H", "2i", 0.4705, 0.5348, 0.5999], ["O", "2i", 0.0847, 0.587, 0.7248], ["O", "2i", 0.5034, 0.3425, 0.7115], ["N", "2i", 0.0373, 0.7873, 0.4626], ["N", "2i", 0.4771, 0.8315, 0.6161], ["S", "2i", 0.215, 0.6181, 0.899], ["S", "2i", 0.356, 0.6362, 0.1138]], "relaxed_in": "r²SCAN+rVV10", "starting_structure": "a measured one from the Crystallography Open Database"}, "values": {"filled_shells": {"C 2p": {"electrons_per_atom": 2.5, "centre_eV": -6.81, "lower_mark_eV": -10.5, "upper_mark_eV": -3.1}, "H 1s": {"electrons_per_atom": 0.6, "centre_eV": -7.45, "lower_mark_eV": -10.5, "upper_mark_eV": -4.7}, "O 2p": {"electrons_per_atom": 4.1, "centre_eV": -6.47, "lower_mark_eV": -10.1, "upper_mark_eV": -2.9}, "N 2p": {"electrons_per_atom": 3.5, "centre_eV": -5.9, "lower_mark_eV": -6.9, "upper_mark_eV": -5.1}, "S 3p": {"electrons_per_atom": 3.8, "centre_eV": -5.09, "lower_mark_eV": -8.8, "upper_mark_eV": -1.7}}, "shares_within_0.3_eV_of_the_valence_band_top_percent": {"S 3p": 53, "C 2p": 37, "O 2p": 6, "H 1s": 1, "the rest": 3}, "shares_within_0.3_eV_of_the_conduction_band_bottom_percent": {"C 2p": 75, "S 3p": 10, "H 1s": 2, "N 2p": 2, "O 2p": 1, "the rest": 11}, "shares_of_the_highest_filled_state_percent": {"S 3p": 54, "C 2p": 36, "O 2p": 6, "H 1s": 1, "the rest": 3}, "shares_of_the_lowest_empty_state_percent": {"C 2p": 82, "S 3p": 6, "N 2p": 2, "H 1s": 2, "the rest": 8}}, "ground_state": {"method": "r²SCAN+rVV10", "program": "our DFT code", "energy_above_hull_meV_per_atom": 369, "magnetic_order": "none"}, "notes_on_the_results": {"notes": ["What a shell has below the lowest energy that is counted, as in the 2s bands of N, O and F, is left out, so its count can be short. That limit may run through a band here, so the marks and centres of C 2p, H 1s and O 2p may depend on it.", "The remaining notes are on the crystal's structure and ground state.", "Its volume ends 7% smaller than in the measured structure from which it began. The calculation leaves out thermal and zero-point expansion.", "In our tests on crystals of molecules, so narrow a gap in r²SCAN+rVV10 was typically 25 to 40% narrower than HSE06's, which may itself be too narrow."]}, "run_times": {"this_property": ["Our DFT code, r²SCAN+rVV10 single point with density of states (58 atoms, 45 k-points, 308-point k-mesh for the density of states): 1.9 min on 16 vCPUs (AMD EPYC)."]}}